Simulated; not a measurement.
{"formula": "Sr2Bi2O5", "space_group": "Pnma", "property": "relaxed structure and ground state", "method": {"name": "r²SCAN+D3", "program": "dft", "in_general": "The crystal is relaxed with density functional theory in a plane-wave PAW code, using r²SCAN+D3, with spin. That is r²SCAN, a meta-GGA functional, with the D3(BJ) correction for dispersion forces. DFT starts from a learned potential's guess (PET-MAD or PET-OMat) where that lies near the starting structure, and from the starting structure too where the guess goes far. A few collinear magnetic orders are tried wherever a moment survives, and the relaxation keeps the starting symmetry unless such an order lowers it. All this is at 0 K, for perfectly ordered crystals, without zero-point energy, spin–orbit coupling or a Hubbard U. D3 adds an attraction between pairs of atoms, whose strength goes by their elements and their numbers of neighbours. It is used with Becke–Johnson damping and without its three-body term. D4 has one, but its pair terms differ too, since they depend on charges and have other fitted numbers. In the binding between layers, chains or molecules, that difference outweighed the triples in about half of 38 crystals that we compared. For some elements the pairs' strength can change abruptly with the number of neighbours, which put steps of up to 75 meV per atom in the energies of their measured crystals as we scaled the cells. Such steps turned up with Cr, Mn, Fe, Co, Ni, Ge, Mo, Tc, Ru, Pd, In, Sn, W, Re, Tl and Pb, though seldom with some of them.", "caveats": ["Spin–orbit coupling, which is left out, may narrow this gap. In our tests on 266 insulators with bismuth, pooled over methods from PBE and r²SCAN to hybrids and G₀W₀, it took 0.45 eV off the gap in the median, and up to 1.7.", "It has also been described in Cmcm. This is the ordered structure in its subgroup Pnma."]}, "values": {"volume_Å3_per_atom": 18.59, "density_g_per_cm3": 6.68, "formation_energy_eV_per_atom": -2.171, "band_gap_eV": 2.66, "least_direct_gap_eV": 2.71, "magnetic_order": "none"}, "structure": {"cell": {"a": 14.232, "b": 6.167, "c": 7.627}, "sites": [["Sr", "4c", 0.0537, 0.25, 0.1232], ["Sr", "4c", 0.0657, 0.25, 0.6267], ["Bi", "4c", 0.3073, 0.25, 0.3674], ["Bi", "4c", 0.3142, 0.25, 0.885], ["O", "4c", 0.2564, 0.25, 0.628], ["O", "8d", 0.0873, 0.5098, 0.3676], ["O", "8d", 0.0934, 0.5108, 0.8818]], "relaxed_in": "r²SCAN+D3", "starting_structure": "a calculated one from the Materials Project", "before_relaxation": {"space_group": "Pnma", "cell": {"a": 14.326, "b": 6.208, "c": 7.675}, "sites": [["Sr", "4c", 0.0527, 0.25, 0.123], ["Sr", "4c", 0.0654, 0.25, 0.6266], ["Bi", "4c", 0.3068, 0.25, 0.3675], ["Bi", "4c", 0.314, 0.25, 0.884], ["O", "4c", 0.2551, 0.25, 0.6278], ["O", "8d", 0.0874, 0.5091, 0.3671], ["O", "8d", 0.0938, 0.5101, 0.882]]}}, "notes_on_the_results": {"notes": ["Relaxed Sr₂Bi₂O₅: space group Pnma, 36 atoms in the primitive cell, 18.59 Å³ per atom, 6.68 g/cm³", "Neighbours: Sr1 has 6 O (2 at 2.50, 2 at 2.51 and 2 at 2.56 Å) [distorted SrO₆ trigonal prism]. Sr2 has 7 O at 2.55 to 2.71 Å. Bi1 and Bi2 have 3 O at 2.04 to 2.13 Å [BiO₃ trigonal pyramid]. O1 has 2 Bi at 2.12 and 2.13 Å (137° apart) and 1 Sr at 2.71 Å. O2 and O3 have 1 Bi at 2.04 to 2.05 Å and 3 Sr at 2.50 to 2.63 Å. The shortest Sr–Bi distance is 3.51 Å, Bi–Bi 3.54 Å and Sr–Sr 3.79 Å.", "Formation energy: −2.171 eV per atom, from fcc Sr (space group Fm-3m, ferromagnetic in r²SCAN+D3, unlike the real metal; the moments lower it by about 8 meV per atom), rhombohedral Bi (space group R-3m) and O₂ molecules.", "Magnetism: no moments survive from a start with parallel spins.", "Band gap (r²SCAN+D3): 2.66 eV, indirect, from Γ to a point near k = (0, 0.28, 0). At their nearest, the two edges' k-points lie 0.28 Å⁻¹ apart. The least direct gap is 2.71 eV, at a point near k = (0, 0.21, 0). Spin–orbit coupling, which is left out, may narrow this gap. In our tests on 266 insulators with bismuth, pooled over methods from PBE and r²SCAN to hybrids and G₀W₀, it took 0.45 eV off the gap in the median, and up to 1.7. Here k is in the reciprocal axes of the conventional cell."]}, "run_times": {"this_calculation": ["The learned potential PET-MAD, first guess at the structure, which DFT may not use (36 atoms): 17 s on 4 vCPUs (Intel Xeon).", "r²SCAN+D3 single point, 2 runs (36 atoms): 20 s (18 k-points, spin-polarised) and 46 s (60 k-points) on 16 vCPUs (AMD EPYC).", "r²SCAN+D3 relaxation (36 atoms, 18 k-points, 6 steps): 25 s on 16 vCPUs (AMD EPYC).", "r²SCAN+D3 single point with band energies, 3 runs (36 atoms, 18 k-points): from 11 s (bands at 7 k-points) to 55 s (bands at 18 k-points) on 16 vCPUs (AMD EPYC), summing to 83 s.", "s-dftd3, D3 dispersion energies at several volumes (36 atoms): 2 s on 4 vCPUs (AMD EPYC).", "Together these used 48 vCPU-minutes."]}}